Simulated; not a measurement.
{"formula": "CaMgPtIn", "space_group": "Cmc2_1", "property": "Bader charges", "method": {"name": "r²SCAN, with Bader's analysis of the density", "program": "our DFT code", "known_error": "In our tests on over 100 crystals, our DFT code's and VASP's mean charges of an element differed by 0.01 e in the median, and by about 0.3 e at most, in perchlorates, where our DFT code's match a calculation with all the electrons."}, "notes": ["A Bader charge is not an oxidation state: in a salt it's usually smaller, and in an alloy it also counts how the atoms share the space.", "Our own script averages the atoms' charges, and gives any maximum of the density on a bond between two like atoms of a non-metal or metalloid to those atoms.", "Electrons between the atoms, as in an electride, count as an atom's unless the density has a maximum there.", "The values leave out spin–orbit coupling."], "values": {"mean_charges_e": {"Ca": 1.37, "Mg": 1.43, "Pt": -2.29, "In": -0.52}, "mean_basin_volumes_Å3": {"Ca": 14.7, "Mg": 8.1, "Pt": 35.4, "In": 31.3}}, "structure": {"cell": {"a": 4.272, "b": 10.344, "c": 8.098}, "sites": [["Ca", "4a", 0, 0.0609, 0], ["Mg", "4a", 0, 0.3403, 0.1942], ["Pt", "4a", 0, 0.2251, 0.5023], ["In", "4a", 0, 0.3579, 0.8032]], "relaxed_in": "r²SCAN", "starting_structure": "a calculated one from the Open Quantum Materials Database"}, "ground_state": {"method": "r²SCAN", "program": "our DFT code", "energy_above_hull_meV_per_atom": 0, "magnetic_order": "none"}, "run_times": {"this_property": ["Our DFT code, r²SCAN single point with Bader charges (8 atoms, 480 k-points): 30 s on 4 vCPUs (AMD EPYC)."]}}